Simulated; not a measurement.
{"formula": "C14H11KO4", "space_group": "C2/c", "property": "one free layer's structure and bands, and the energy to peel it off the crystal", "method": {"name": "r²SCAN+rVV10, with HSE06 for the gap that is marked so", "program": "dft", "known_error": "In our tests its exfoliation energies lay within the wide scatter of measurements for three crystals and 35% under the one measurement for a fourth, the gaps of 11 monolayers were on average a fifth narrower than tunnelling spectra give on a substrate (which itself narrows them), and the ionisation energies of three dichalcogenides were within 0.15 eV of the usual values on a substrate, so that with the narrow gaps their affinities came out 0.4 to 0.6 eV too large, while wide-gap BN's ionisation energy was 1.5 eV too small. Those tests were all without HSE06."}, "notes": ["X lies along the layer's a, and Y along its b.", "The layer's values leave out spin–orbit coupling.", "The shortest contact between the crystal's layers is H–H.", "The layer was relaxed with about 14 Å of vacuum between its images, keeping its symmetry, and wasn't tested for distortions or unstable vibrations. Its cell is converged to about 0.3% by its stress, with any steps made between relaxations in fixed cells.", "The space group and the ground state are the bulk crystal's, as are the sizes of the errors in the later notes, though their warnings about the method hold for the layer too.", "The remaining notes are on the crystal's structure and ground state.", "The gap in r²SCAN+rVV10 is typically 20 to 30% too narrow, by our tests."], "caution": "Some of these results are doubtful; see the notes after them.", "values": {"exfoliation_energy_meV_per_Å2": 12.8, "exfoliation_energy_meV_per_atom": 9, "layer_band_gap_eV": 3.77, "layer_gap_is_direct": false, "layer_least_direct_gap_eV": 4.05, "layer_valence_top_at": "Γ", "layer_conduction_bottom_at": "X", "layer_band_gap_hse06_eV": 4.51, "layer_ionisation_energy_eV": 5.46, "layer_electron_affinity_eV": 1.69, "layer_magnetic_order": "none", "layer_thickness_between_outermost_nuclei_Å": 14.04, "layer_strain_when_freed_percent": {"least": -0.2, "greatest": 0.4}, "layer_spacing_in_the_crystal_Å": 14.53, "shortest_contact_between_layers_Å": 2.32}, "structure": {"free_layer": {"layer_group_in_its_standard_setting": "p2/b11", "cell": {"a": 3.718, "b": 11.001, "gamma": 90.0}, "columns": ["element", "x", "y", "height_Å"], "atoms": [["K", 0.1804, 0.25, 0.0], ["K", 0.8196, 0.75, 0.0], ["H", 0.1667, 0.3983, -7.019], ["H", 0.8333, 0.8983, -7.019], ["H", 0.0249, 0.1034, -6.282], ["H", 0.9751, 0.6034, -6.282], ["H", 0.44, 0.2557, -5.393], ["H", 0.56, 0.7557, -5.393], ["H", 0.0627, 0.6652, -3.914], ["H", 0.9373, 0.1652, -3.914], ["H", 0.4794, 0.8172, -3.035], ["H", 0.5206, 0.3172, -3.035], ["H", 0.5, 0.0, 0.0], ["H", 0.5, 0.5, 0.0], ["H", 0.4794, 0.6828, 3.035], ["H", 0.5206, 0.1828, 3.035], ["H", 0.0627, 0.8348, 3.914], ["H", 0.9373, 0.3348, 3.914], ["H", 0.44, 0.2443, 5.393], ["H", 0.56, 0.7443, 5.393], ["H", 0.0249, 0.3966, 6.282], ["H", 0.9751, 0.8966, 6.282], ["H", 0.1667, 0.1017, 7.019], ["H", 0.8333, 0.6017, 7.019], ["C", 0.203, 0.4257, -5.986], ["C", 0.797, 0.9257, -5.986], ["C", 0.0968, 0.541, -5.575], ["C", 0.9032, 0.041, -5.575], ["C", 0.3543, 0.3452, -5.073], ["C", 0.6457, 0.8452, -5.073], ["C", 0.1441, 0.5759, -4.254], ["C", 0.8559, 0.0759, -4.254], ["C", 0.4003, 0.3794, -3.747], ["C", 0.5997, 0.8794, -3.747], ["C", 0.2971, 0.4955, -3.337], ["C", 0.7029, 0.9956, -3.337], ["C", 0.3545, 0.5372, -1.936], ["C", 0.6455, 0.0372, -1.936], ["C", 0.3545, 0.9628, 1.936], ["C", 0.6455, 0.4628, 1.936], ["C", 0.2971, 0.0045, 3.337], ["C", 0.7029, 0.5045, 3.337], ["C", 0.4003, 0.1206, 3.747], ["C", 0.5997, 0.6206, 3.747], ["C", 0.1441, 0.9241, 4.254], ["C", 0.8559, 0.4241, 4.254], ["C", 0.3543, 0.1548, 5.073], ["C", 0.6457, 0.6548, 5.073], ["C", 0.0968, 0.959, 5.575], ["C", 0.9032, 0.459, 5.575], ["C", 0.203, 0.0743, 5.986], ["C", 0.797, 0.5743, 5.986], ["O", 0.2932, 0.6442, -1.612], ["O", 0.7068, 0.1442, -1.612], ["O", 0.4738, 0.4563, -1.105], ["O", 0.5262, 0.9563, -1.105], ["O", 0.4738, 0.0437, 1.105], ["O", 0.5262, 0.5437, 1.105], ["O", 0.2932, 0.8558, 1.612], ["O", 0.7068, 0.3558, 1.612]], "relaxed_in": "r²SCAN+rVV10"}, "bulk_crystal": {"cell": {"a": 29.239, "b": 3.704, "c": 11.018, "beta": 96.48}, "sites": [["K", "4e", 0, 0.3243, 0.25], ["H", "4a", 0, 0, 0], ["H", "8f", 0.104, -0.0127, 0.2157], ["H", "8f", 0.1348, 0.4371, 0.8763], ["H", "8f", 0.1847, 0.0765, 0.3029], ["H", "8f", 0.2163, 0.4688, 0.464], ["H", "8f", 0.2411, 0.3464, 0.1772], ["C", "8f", 0.0667, 0.1448, 0.9835], ["C", "8f", 0.1147, 0.2063, 0.0401], ["C", "8f", 0.1285, 0.1076, 0.1609], ["C", "8f", 0.1464, 0.3594, 0.9696], ["C", "8f", 0.174, 0.158, 0.2095], ["C", "8f", 0.1917, 0.4108, 0.0187], ["C", "8f", 0.2056, 0.3086, 0.1387], ["O", "8f", 0.0379, 0.0268, 0.0556], ["O", "8f", 0.0557, 0.2024, 0.8729]], "relaxed_in": "r²SCAN+rVV10", "starting_structure": "a measured one from the Crystallography Open Database"}}, "ground_state": {"method": "r²SCAN+rVV10", "program": "dft", "energy_above_hull_meV_per_atom": 145, "magnetic_order": "none"}, "notes_on_the_results": {"notes": ["Where the edges lie is less sure than the gap, since other valleys may come close.", "In HSE06, by the DFT code, at the same positions and without spin–orbit coupling, the layer's gap is 4.51 eV, indirect by 0.30 eV. The crystal's gap in HSE06 is 4.46 eV."]}, "run_times": {"this_property": ["r²SCAN+rVV10 single point, 13 runs (60 atoms): from 8 s (24 k-points) to 19 s (12 k-points, cell with vacuum) on 16 vCPUs, summing to 2.6 min.", "r²SCAN+rVV10 relaxation in a fixed cell, 7 runs (60 atoms): from 20 s (24 k-points, 8 steps) to 1.8 min (12 k-points, cell with vacuum, 7 steps) on 16 vCPUs, summing to 4.2 min.", "r²SCAN+rVV10 single point with band energies, 2 runs (60 atoms, 12 k-points, cell with vacuum): 28 s (bands at 20 k-points) and 41 s (bands at 42 k-points) on 16 vCPUs (AMD EPYC).", "HSE06 single point with band energies (60 atoms, 10 k-points, bands at 3 k-points, cell with vacuum): 50 s on 32 vCPUs (AMD EPYC).", "HSE06 single point with band energies (60 atoms, 10 k-points, bands at 3 k-points): 31 s on 16 vCPUs (AMD EPYC).", "Together these used 2.7 vCPU-hours."]}}